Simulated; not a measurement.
{"material": "amorphous Hf₅₃Zr₃₄Ti₁₃ oxide", "nominal_atomic_percent": {"Hf": 17.67, "O": 66.67, "Ti": 4.33, "Zr": 11.33}, "how_its_cells_were_made": "The learned potential PET-MAD-S 1.6 cooled 6 melts of about 100 atoms (starting temperature 4200 to 4500 K) at 92 to 290 K/ps, with its pressure corrected to DFT's, to 45% of their starting temperature, and then to 300 K in a few ps. VASP, in r²SCAN+rVV10 without spin, then relaxed each glass's atoms and volume at 0 K. Springs kept the hot anions from pairing. So fast a quench leaves more disorder than a real glass has, and the composition may really crystallise or unmix.", "cell": "Number 3 of 6. One cell's values scatter about the glass's.", "atoms_in_the_cell": {"Hf": 18, "O": 68, "Ti": 4, "Zr": 12}, "structure": {"method": "A learned potential's quench, last relaxed in r²SCAN+rVV10 by our DFT code.", "cubic_cell_side_angstrom": 10.842, "positions_angstrom": {"Hf": [[1.48, 2.1, 5.24], [7.05, 1.34, 7.29], [4.44, 8.34, 0.86], [7.69, 6.53, 0.19], [4.51, 0.39, 4.51], [6.57, 3.99, 4.96], [8.06, 3.65, 9.4], [9.03, 1.29, 0.52], [8.96, 9.42, 6.21], [2.47, 5.88, 9.45], [3.55, 0.92, 7.64], [10.28, 8.45, 1.39], [7.4, 10.15, 2.49], [8.41, 6.15, 6.4], [4.51, 8.05, 4.43], [9.13, 1.36, 4.45], [5.05, 0.45, 10.63], [0.01, 4.45, 0.29]], "O": [[7.31, 10.03, 7.33], [9.32, 10.31, 1.46], [10.4, 5.52, 5.9], [4.05, 7.26, 8.83], [4.28, 6.78, 6.29], [1.42, 6.42, 4.12], [8.98, 5.1, 10.68], [9.09, 7.87, 10.42], [0.65, 9.11, 10.63], [1.55, 8.07, 7.89], [3.85, 7.23, 2.62], [0.4, 5.97, 9.27], [9.84, 6.56, 3.28], [6.67, 3.13, 8.03], [7.49, 2.3, 5.38], [10.0, 9.84, 8.07], [6.9, 0.43, 0.78], [1.56, 0.41, 8.34], [5.72, 9.24, 10.2], [2.03, 4.35, 10.6], [3.9, 4.76, 8.33], [8.24, 1.53, 2.61], [7.4, 2.84, 0.37], [1.72, 4.08, 5.0], [3.44, 9.77, 3.56], [8.91, 4.78, 7.82], [5.93, 0.82, 3.2], [8.42, 10.26, 4.32], [10.37, 2.93, 4.39], [8.22, 8.17, 2.11], [5.63, 6.7, 0.61], [9.12, 0.74, 6.47], [1.77, 5.65, 7.23], [4.63, 4.25, 4.9], [0.31, 0.6, 4.34], [10.35, 3.32, 9.33], [0.27, 2.53, 6.94], [3.5, 10.07, 0.38], [4.19, 9.65, 7.65], [5.69, 0.54, 8.72], [2.9, 2.66, 6.83], [8.12, 7.76, 5.18], [3.46, 1.28, 9.64], [3.0, 1.93, 3.69], [8.45, 1.54, 9.05], [6.7, 7.63, 8.03], [5.7, 9.06, 2.25], [2.61, 0.33, 5.73], [5.47, 9.55, 5.12], [8.26, 5.09, 4.6], [6.01, 6.63, 3.95], [0.97, 8.79, 2.59], [9.7, 7.53, 7.23], [10.84, 8.95, 5.37], [0.28, 6.49, 1.06], [1.09, 4.34, 2.27], [2.58, 8.34, 5.48], [10.04, 2.85, 1.11], [1.78, 1.5, 1.03], [4.72, 2.07, 1.14], [6.77, 5.32, 9.64], [6.22, 3.72, 2.93], [2.83, 7.05, 0.27], [7.5, 5.7, 2.0], [10.62, 0.73, 10.24], [5.17, 1.22, 6.29], [3.61, 4.76, 1.98], [6.57, 5.32, 6.52]], "Ti": [[3.31, 8.09, 7.33], [5.98, 9.28, 8.36], [8.1, 6.83, 3.44], [6.5, 2.21, 1.9]], "Zr": [[1.75, 0.17, 10.42], [10.79, 4.81, 3.95], [3.28, 4.55, 6.27], [1.52, 9.82, 4.23], [0.79, 7.21, 5.96], [10.58, 8.16, 9.07], [0.04, 4.42, 7.73], [5.4, 5.62, 2.34], [10.39, 1.04, 8.24], [2.88, 2.82, 1.9], [2.05, 6.26, 2.07], [5.56, 5.9, 8.17]]}}, "density": {"method": "The volume that VASP's r²SCAN+rVV10 gave after the learned potential's quench.", "known_error": "It was 4% from the measured density (root mean square) in 45 oxide glasses and dense films.", "g_per_cm3": 7.28}, "thermal_conductivity": {"method": "Calculated by the harmonic theory of Allen and Feldman, in r²SCAN+rVV10 without spin, by our plane-wave PAW DFT code. That relaxed the cell's atoms again at its volume, to 0.003 eV/Å, and found its force constants by perturbation theory, at 500 eV and Γ. They were interpolated to 4×4×4 wavevectors, with the long-ranged forces of the Born charges. A mode's diffusivity sums its couplings to the others by the heat flux, and we gave that sum's delta function a Gaussian's standard deviation of 1.1 meV, which is four spacings of the lower half of the modes. The modes have Bose–Einstein statistics, and the structure is frozen at every temperature. Anharmonicity, the long free paths of sound waves, any electrons' heat and a film's interfaces are left out.", "known_error": "It usually reads low, and it failed its check on films. For about 55 bulk oxide glasses at room temperature, it gave a median 0.8 of the measured value, and 0.65 to 1.1 for eight in ten. About a quarter of those were measured as diffusivities, which we multiplied by our own heat capacities. For 19 oxide and nitride films the median was 0.8 too, but that range was 0.5 to 1.6, and it predicted the changes between one laboratory's films no better than assuming none. In–Zn and In–Ga–Zn oxides read 0.45 to 0.75, and no oxide of Hf or Zr could be checked. Other temperatures are nearly unchecked, and the cold values can be much lower still, as Si₃N₄'s was at 100 K.", "cautions": ["Some of these results are doubtful; see the notes after them."], "at_300_k_w_per_m_k": 0.886, "along_x_y_and_z_at_300_k_w_per_m_k": [0.934, 0.922, 0.802], "by_temperature_w_per_m_k": {"100 K": 0.424, "150 K": 0.597, "200 K": 0.727, "250 K": 0.82, "300 K": 0.886, "400 K": 0.969, "500 K": 1.01, "600 K": 1.04}, "notes_on_the_results": {"cautions": ["In this cell, some interpolated modes away from Γ are imaginary, and are left out."]}}, "dielectric_response": {"method": "Perturbation theory in r²SCAN+rVV10 by our DFT code, on a shifted 2×2×2 mesh, with the ions' part from the harmonic modes at Γ. One soft mode can dominate that part in a cell.", "known_error": "These weren't themselves checked against measurements. In 356 oxide cells both constants were a median 2% above those of a method in VASP, whose static constant erred by about 25% against measured oxides. That one was 1.6 to 1.8 times too high for five of nine films with much La or Zr, and only 0.4 to 0.6 of the four highest measured constants, those of Nb₂O₅, SrTa₂O₆, LaLuO₃ and a bismuth borate.", "electronic_dielectric_constant": 4.54, "static_dielectric_constant": 21.0, "mean_born_charges_e": {"Hf": 5.08, "O": -2.54, "Ti": 4.82, "Zr": 5.16}}, "notes_on_the_results": {"remarks": ["1 of the 6 melts showed Bragg peaks at first, and ended amorphous only when cooled again, faster."]}, "run_times": ["r²SCAN+rVV10 relaxation, perturbation theory with a field and Allen–Feldman sums in our DFT code (102 atoms): 760 s on 16 vCPUs (AMD EPYC)."]}